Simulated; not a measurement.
{"formula": "GeSi2O6", "space_group": "C2/c", "property": "point defect", "of": {"defect": "Al on Si's site"}, "method": {"name": "HSE06 supercell at one k-point, with the atoms held where r²SCAN left them after a search in PBEsol, and corrected for its size", "program": "VASP 6.6.1, with our DFT code for the band gap and the permittivities, and pydefect 0.10.1 for the correction", "known_error": "Only two deep acceptors' levels were checked, which were 0.06 and 0.13 eV deeper than measured; it binds localised holes less deeply than our study in r²SCAN, by up to 2 eV in the widest gaps."}, "notes": ["Charges from +1 to −1 were calculated, in a supercell of 72 atoms whose images lie 10.5 Å apart. There, at one mean-value k-point, away from Γ, VASP relaxed eight defect structures with PBEsol, and then, with r²SCAN, the best at each charge that the defect held. A relaxation stops, often at its first step in the second functional, once it is predicted to gain under 4 meV more in the first or 8 meV in the second, and that gain is counted. One that runs out of steps may have up to 50 meV left. The size correction (after Kumagai and Oba) uses a static permittivity of 3.7 to 5.1 by axis.", "Only the nearest neighbours are listed, so longer bonds may be left out.", "The remaining notes are on the crystal's structure and ground state.", "The gap in r²SCAN is typically 20 to 30% too narrow, by our tests."], "caution": "Some of these results are doubtful; see the notes after them.", "structure": {"cell": {"a": 10.458, "b": 10.718, "c": 5.202, "beta": 120.38}, "sites": [["Ge", "4e", 0, 0.2088, 0.25], ["Si", "8f", 0.2117, 0.4201, 0.2928], ["O", "8f", 0.1145, 0.1161, 0.5543], ["O", "8f", 0.1092, 0.297, 0.1539], ["O", "8f", 0.1745, 0.4807, 0.5319]], "relaxed_in": "r²SCAN", "starting_structure": "a calculated one from the Alexandria database"}, "values": {"host_band_gap_eV": 6.63, "stable_charges": [0, -1], "further_charges_may_be_stable": true, "transition_levels": [{"charges": "0/-1", "above_valence_band_eV": 1.37, "below_conduction_band_eV": 5.26}]}, "ground_state": {"method": "r²SCAN", "program": "our DFT code", "energy_above_hull_meV_per_atom": 42, "magnetic_order": "none"}, "notes_on_the_results": {"notes": ["VASP then ran HSE06 on two of the defect's structures and on the perfect cell, with the atoms held. Those are the states that were stable in r²SCAN or might become so, and the hybrid hasn't tested any other charge. The valence-band top is the perfect cell's highest level, moved by r²SCAN's step from its k-point to the true top, and the gap of 6.6 eV is HSE06's by our DFT code.", "As the Fermi level rises through the gap, the defect's charge goes from 0 to −1. (0/−1) lies 1.37 eV above the valence-band top and 5.26 eV below the conduction-band bottom. No positive state was found to be stable in the gap (but no starting structure put a second hole into the first one's distortion).", "Counting from the valence-band top, the study from r²SCAN's energies, in the same gap, has (0/−1) at 2.43 eV. That study's energy at a charge of 0 isn't plain r²SCAN's, whose self-interaction tends to spread a carrier. The trapped hole's energy is taken from its orbital, as calculated in the same structure without that carrier.", "At a charge of −1, it has 4 O at 1.73 Å, where Si had 4 O at 1.62 Å. At a charge of 0, with one unpaired electron and 76% of the atoms' spin on one O, it has 4 O at 1.69 to 1.85 Å, where Si had 4 O at 1.62 Å.", "With self-interaction taken out, the study in r²SCAN traps a hole 2.43 eV from the valence-band top, at a charge of 0. Methods can differ by half an eV or more on such a carrier, even on one structure.", "HSE06 often makes so wide a gap too narrow, by a few tenths of an eV or, in the widest, by over 2 eV, so levels may lie further from one edge or both than is given, and one just inside the true gap may be missed.", "The remaining notes are on the crystal's structure and ground state.", "The crystal's relaxation moved far from the starting structure."]}, "run_times": {"this_property": ["Our DFT code, r²SCAN single point (18 atoms, 45 k-points): 8 s on 4 vCPUs (Intel Xeon 6975P-C).", "Our DFT code, HSE06 single point (18 atoms, 24 k-points): 36 s on 16 vCPUs (AMD EPYC).", "Our DFT code, r²SCAN single point with band energies (18 atoms, 90 k-points, bands at 4 k-points): 16 s on 4 vCPUs (AMD EPYC).", "Our DFT code, r²SCAN DFPT Γ-point phonons, permittivity and Born charges with their ground state (18 atoms, 45 k-points, further k-points of its own for the field's response): 29 s on 16 vCPUs (AMD EPYC).", "pydefect, finite-size charge corrections, 17 runs: 2 to 5 s each on 4 vCPUs (Intel Xeon), summing to 47 s.", "Its runs, timed or not, include those on the perfect crystal, and the semilocal search for the defect's structures."]}}